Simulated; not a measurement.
{"guest": "I", "face": "Ru(10-11)", "about": "I in place of Ru, from the face inwards. That bears on whether it gathers at the face of a growing film of Ru, or is buried in it. The face was cut from the crystal with a = 2.71, c = 4.28 Å.", "method": "Plane-wave PAW DFT in VASP 6.6.1, with its usual datasets at 450 eV. rev-vdW-DF2 made the structures, from the proposals of the learned potential PET-MAD. RPBE, BEEF-vdW and r²SCAN+rVV10 are single points on those, with all lengths scaled to each one's own lattice. The face is an ideal one, in a small cell with no other defect, and energies are electronic unless they say otherwise. The slab is Ru60, 10.5 Å thick with its lowest 20 atoms held, in a cell of 0.66 nm² by 24.1 Å. Its k-mesh is 3×3 for structures and 4×4 shifted for energies, which are extrapolated from a Gaussian smearing of 0.2 eV, and have a dipole correction. The slab's runs have no spin, and each state was tested for a magnet from one start in rev-vdW-DF2. Against rev-vdW-DF2's, lengths are +0.9% in RPBE, +0.8% in BEEF-vdW, -0.3% in r²SCAN+rVV10. The guest is counted from HI less ½ H2, in the gas, and the atom that it replaces from solid Ru.", "search": "One Ru atom was replaced in each of 4 of its planes. At each site, PET-MAD relaxed 32 starts up to 1.5 Å off the site, and DFT the lowest one or two that stayed within 2.4 Å of it and left the other atoms on theirs. Any structure in which whole planes of the film had slid was set aside, even if lower, since these values are for the unfaulted film. The guest may be lower between the atoms, on top of the face, or where a neighbour has filled the site, none of which is sought here, and nor is any barrier.", "known_errors": ["Our check against measurements, mostly quoted ones, had only lone atoms in pure metals, with no halogen and only two on a lattice site. It added the interstitials' zero-point energies. For the deepest H's energy against the enthalpy of solution in the bulk, in 14 cases (H), rev-vdW-DF2 was off by a mean 0.11 eV (24% of their mean size), and by 21% in the changes between them, which met our mark. The first figure is 42% in RPBE, 52% in BEEF-vdW and 23% in r²SCAN+rVV10. For the face's state against the deepest, beside the enthalpy of segregation, in 15 cases (C, S, Si and H), rev-vdW-DF2 was off by a mean 0.29 eV (23% of their mean size), and by 56% in the changes between them, which missed our mark. The first figure is 25% in RPBE, 25% in BEEF-vdW and 30% in r²SCAN+rVV10. Those on a lattice site were off by 0.70 eV (50%) and 0.75 eV (79%), against measurements that we had marked beforehand as weak.", "In random samples, the differences between a case's states and tops moved by a mean 0.01 eV (1% of their mean size) and at most 0.10 eV, in 174 cases, with two more k-points each way in rev-vdW-DF2. Lone atoms' formation energies then moved by a mean 0.01 eV (1% of their mean size) and at most 0.14 eV, in 171 cases. The Bader charges' grid wasn't tested.", "Our DFT code, a second code with its own datasets, differed on the energies between states and tops by a mean 0.02 eV (1% of their mean size) and at most 0.14 eV, in 122 cases, and in r²SCAN+rVV10 by a mean 0.02 eV (1% of their mean size) and at most 0.15 eV, in 122 cases. It didn't repeat the formation energies.", "On lattice sites, a larger slab moved those differences in rev-vdW-DF2 by a mean 0.11 eV (13% of their mean size) and at most 0.53 eV, in 18 cases, and the formation energies by a mean 0.09 eV (5% of their mean size) and at most 0.59 eV, in 20 cases.", "Between the atoms, a larger slab moved those differences in rev-vdW-DF2 by a mean 0.08 eV (4% of their mean size) and at most 0.37 eV, in 9 cases, and the formation energies by a mean 0.05 eV (4% of their mean size) and at most 0.20 eV, in 9 cases.", "With three times the starts, on the same potential, 1 of 119 states and 1 of 15 tops were new or over 0.05 eV lower."], "sites": [{"site_under_the_outermost_atoms_Å": 0.0, "the_guest_lies": "beside or over the vacancy, rather than in it", "formation_energy_eV": {"rev-vdW-DF2": -1.61, "RPBE": -0.97, "BEEF-vdW": -1.37, "r²SCAN+rVV10": -1.72, "range": "0.75 eV, 53% of their mean size", "signs": "agree"}, "energy_over_that_at_4.4_Å_eV": {"rev-vdW-DF2": -5.11, "RPBE": -5.07, "BEEF-vdW": -4.96, "r²SCAN+rVV10": -5.51, "range": "0.55 eV, 11% of their mean size", "signs": "agree"}, "in_rev-vdW-DF2": {"move_off_the_site_Å": 1.59, "height_over_the_clean_face's_outermost_atoms_Å": 1.46, "nearest_neighbours_Å": {"Ru": [2.73, 2.74, 3.14, 3.17]}, "bader_charge_e": -0.17, "largest_move_of_a_film_atom_Å": 0.05, "it_and_its_neighbours_Å": "I 0.00 0.00 1.46; Ru -2.01 -0.50 -0.31; Ru 0.19 -2.08 -0.31; Ru -1.80 2.12 0.02; Ru 2.62 -1.06 0.01"}}, {"site_under_the_outermost_atoms_Å": 0.3, "the_guest_lies": "beside or over the vacancy, rather than in it", "formation_energy_eV": {"rev-vdW-DF2": -1.36, "RPBE": -0.67, "BEEF-vdW": -1.08, "r²SCAN+rVV10": -1.45, "range": "0.78 eV, 68% of their mean size", "signs": "agree"}, "energy_over_that_at_4.4_Å_eV": {"rev-vdW-DF2": -4.85, "RPBE": -4.77, "BEEF-vdW": -4.67, "r²SCAN+rVV10": -5.24, "range": "0.57 eV, 12% of their mean size", "signs": "agree"}, "in_rev-vdW-DF2": {"move_off_the_site_Å": 1.57, "height_over_the_clean_face's_outermost_atoms_Å": 1.27, "nearest_neighbours_Å": {"Ru": [2.83, 2.88, 2.94, 3.05, 3.2]}, "bader_charge_e": -0.17, "largest_move_of_a_film_atom_Å": 0.06, "it_and_its_neighbours_Å": "I 0.00 0.00 1.27; Ru 2.28 1.08 -0.01; Ru 0.16 2.57 -0.01; Ru -1.61 -2.10 0.01; Ru 2.11 -1.55 -0.29; Ru -2.28 1.61 -0.30"}}, {"site_under_the_outermost_atoms_Å": 2.3, "the_guest_lies": "in the site", "formation_energy_eV": {"rev-vdW-DF2": 3.75, "RPBE": 4.36, "BEEF-vdW": 3.82, "r²SCAN+rVV10": 4.08, "range": "0.61 eV, 15% of their mean size", "signs": "agree"}, "energy_over_that_at_4.4_Å_eV": {"rev-vdW-DF2": 0.26, "RPBE": 0.26, "BEEF-vdW": 0.24, "r²SCAN+rVV10": 0.28, "range": "0.04 eV, 15% of their mean size", "signs": "agree"}, "in_rev-vdW-DF2": {"move_off_the_site_Å": 0.12, "height_over_the_clean_face's_outermost_atoms_Å": -2.16, "nearest_neighbours_Å": {"Ru": [2.65, 2.68, 2.69, 2.69, 2.73, 2.73, 2.76, 2.76, 2.78, 2.78, 2.9, 2.9]}, "bader_charge_e": 0.23, "largest_move_of_a_film_atom_Å": 0.2, "it_and_its_neighbours_Å": "I 0.00 0.00 -2.16; Ru 0.74 1.02 0.17; Ru -1.56 -2.16 -1.90; Ru -1.79 -0.02 -0.16; Ru 0.55 -1.71 -0.16; Ru 0.25 2.71 -1.93; Ru 2.49 1.10 -1.93; Ru 0.27 -2.00 -4.05; Ru -1.98 -0.38 -4.05; Ru 2.29 -1.57 -2.25; Ru -2.22 1.67 -2.25; Ru -0.41 1.79 -4.41; Ru 1.83 0.18 -4.41"}}, {"site_under_the_outermost_atoms_Å": 4.4, "the_guest_lies": "in the site", "formation_energy_eV": {"rev-vdW-DF2": 3.5, "RPBE": 4.1, "BEEF-vdW": 3.59, "r²SCAN+rVV10": 3.79, "range": "0.60 eV, 16% of their mean size", "signs": "agree"}, "in_rev-vdW-DF2": {"move_off_the_site_Å": 0.04, "height_over_the_clean_face's_outermost_atoms_Å": -4.34, "nearest_neighbours_Å": {"Ru": [2.7, 2.7, 2.72, 2.73, 2.73, 2.77, 2.78, 2.78, 2.78, 2.78, 2.84, 2.84]}, "bader_charge_e": 0.14, "largest_move_of_a_film_atom_Å": 0.16, "it_and_its_neighbours_Å": "I 0.00 0.00 -4.34; Ru 0.20 2.67 -3.98; Ru 2.46 1.04 -3.98; Ru -1.58 -2.19 -3.98; Ru -2.04 -0.46 -6.10; Ru 0.21 -2.08 -6.10; Ru 0.66 0.91 -1.81; Ru -0.46 1.73 -6.47; Ru 1.78 0.12 -6.47; Ru 2.24 -1.65 -4.33; Ru -2.27 1.61 -4.33; Ru 0.43 -1.77 -2.16; Ru -1.82 -0.16 -2.16"}}], "doubts": ["Some of these results are doubtful; see the notes after them."], "notes_on_the_results": {"doubts": ["The state at 0.0 Å isn't the lowest that was found. A structure with the guest over 2.4 Å from the site lies 0.06 eV lower, in rev-vdW-DF2 on the structures' mesh, and such structures weren't sought for themselves."]}, "run_times": ["rev-vdW-DF2 single points on a crystal at several volumes in VASP (2 atoms): 370 s on 16 vCPUs (AMD EPYC).", "RPBE single points on a crystal at several volumes in VASP (2 atoms): 45 s on 16 vCPUs (AMD EPYC).", "BEEF-vdW single points on a crystal at several volumes in VASP (2 atoms): 384 s on 16 vCPUs (AMD EPYC).", "r²SCAN+rVV10 single points on a crystal at several volumes in VASP (2 atoms): 132 s on 16 vCPUs (AMD EPYC).", "a search with the learned potential PET-MAD, 5 runs (60 atoms): 32 to 116 s each on 16 vCPUs (AMD EPYC, Intel Xeon).", "rev-vdW-DF2 relaxation of a slab in VASP, with the learned potential PET-MAD choosing the steps, 9 runs (60 atoms): 983 to 2,274 s each on 16 vCPUs (AMD EPYC, Intel Xeon).", "rev-vdW-DF2 single point on a slab in VASP, with Bader's charges by critic2, 6 runs (60 atoms): 753 to 1,798 s each on 16 vCPUs (AMD EPYC, Intel Xeon).", "RPBE, BEEF-vdW and r²SCAN+rVV10 single points on a slab in VASP, 5 runs (60 atoms): 3,262 to 6,241 s each on 16 vCPUs (AMD EPYC, Intel Xeon).", "rev-vdW-DF2 test for spin in VASP, 5 runs (60 atoms): 2,128 to 4,248 s each on 16 vCPUs (AMD EPYC, Intel Xeon).", "rev-vdW-DF2 relaxation of a molecule, and its single points in four functionals, in VASP, 2 runs (2 atoms): 132 to 291 s each on 16 vCPUs (AMD EPYC, Intel Xeon)."]}